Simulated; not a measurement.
{"formula": "GdScO3", "space_group": "R-3", "property": "infrared spectrum", "method": {"name": "r²SCAN, from the harmonic vibrations at Γ and the Born charges, with those charges from Berry phases, and with the electronic permittivity in HSE06", "program": "dft", "known_error": "In our tests of r²SCAN on 200 measured infrared and Raman lines of 41 crystals, half of the frequencies were within 1.6% and nine in ten within 7%, soft ones worst, but no intensity was compared with a measurement; none of those tests was on a magnet."}, "notes": ["In our tests HSE06's electronic permittivity was 5% below the measured one in MnO, and 7 to 25% below PBEsol+U's in four oxides.", "By symmetry, the optical modes are 5Ag + 5Eg, seen in Raman spectra alone; and 4Au + 4Eu, seen in infrared spectra alone.", "Only a few kinds of bond are examined in naming a mode's motion, so it may also stretch others.", "The lines are at their harmonic, transverse frequencies. Stability away from Γ wasn't calculated. Intensities are areas, averaged over directions and for a mole of the formula as it's written. A relative one has the largest as 100, and is null where symmetry forbids the line. Brackets give the direction of the field that is absorbed. Only the main shares of the kinetic energy are given.", "The remaining notes are on the crystal's structure and ground state.", "The gap in r²SCAN is typically 20 to 30% too narrow, by our tests.", "r²SCAN can choose the wrong magnetic order, or give one to a crystal that really has none."], "caution": "Some of these results are doubtful; see the notes after them.", "values": {"infrared_active_lines": 8, "strongest_line_cm-1": 301, "its_intensity_km_per_mol": 1761, "total_intensity_km_per_mol": 5175, "highest_polar_longitudinal_frequency_cm-1": 673, "lines": [{"frequency_cm-1": 128, "symmetry": "Ag", "relative_intensity": null, "raman_active": true, "kinetic_energy": "Gd 96%"}, {"frequency_cm-1": 163, "symmetry": "Eg", "relative_intensity": null, "raman_active": true, "kinetic_energy": "Gd 95%"}, {"frequency_cm-1": 187, "symmetry": "Eu (⊥ c)", "relative_intensity": 15, "raman_active": false, "kinetic_energy": "Sc 38%, Gd 35%, O 27%"}, {"frequency_cm-1": 213, "symmetry": "Au (∥ c)", "relative_intensity": 30, "raman_active": false, "kinetic_energy": "O 60%, Gd 32%"}, {"frequency_cm-1": 244, "symmetry": "Ag", "relative_intensity": null, "raman_active": true, "kinetic_energy": "Sc 96%"}, {"frequency_cm-1": 271, "symmetry": "Eg", "relative_intensity": null, "raman_active": true, "kinetic_energy": "O 97%"}, {"frequency_cm-1": 301, "symmetry": "Eu (⊥ c)", "relative_intensity": 100, "raman_active": false, "kinetic_energy": "O 66%, Sc 34%", "motion": "stretches Sc–O"}, {"frequency_cm-1": 313, "symmetry": "Eg", "relative_intensity": null, "raman_active": true, "kinetic_energy": "Sc 78%, O 21%", "motion": "stretches Sc–O"}, {"frequency_cm-1": 325, "symmetry": "Ag", "relative_intensity": null, "raman_active": true, "kinetic_energy": "O 100%"}, {"frequency_cm-1": 359, "symmetry": "Au (∥ c)", "relative_intensity": 27, "raman_active": false, "kinetic_energy": "Sc 70%, O 26%", "motion": "stretches Sc–O"}, {"frequency_cm-1": 371, "symmetry": "Eu (⊥ c)", "relative_intensity": 84, "raman_active": false, "kinetic_energy": "O 90%", "motion": "stretches Sc–O"}, {"frequency_cm-1": 396, "symmetry": "Eg", "relative_intensity": null, "raman_active": true, "kinetic_energy": "O 79%, Sc 20%", "motion": "stretches Sc–O"}, {"frequency_cm-1": 417, "symmetry": "Au (∥ c)", "relative_intensity": 29, "raman_active": false, "kinetic_energy": "O 96%", "motion": "stretches Sc–O"}, {"frequency_cm-1": 436, "symmetry": "Ag", "relative_intensity": null, "raman_active": true, "kinetic_energy": "O 100%", "motion": "stretches Sc–O"}, {"frequency_cm-1": 452, "symmetry": "Eu (⊥ c)", "relative_intensity": 8, "raman_active": false, "kinetic_energy": "O 98%", "motion": "stretches Sc–O"}, {"frequency_cm-1": 491, "symmetry": "Eg", "relative_intensity": null, "raman_active": true, "kinetic_energy": "O 99%", "motion": "stretches Sc–O"}, {"frequency_cm-1": 567, "symmetry": "Au (∥ c)", "relative_intensity": 0, "raman_active": false, "kinetic_energy": "O 100%", "motion": "stretches Sc–O"}, {"frequency_cm-1": 614, "symmetry": "Ag", "relative_intensity": null, "raman_active": true, "kinetic_energy": "O 100%", "motion": "stretches Sc–O"}]}, "structure": {"cell": {"a": 5.583, "c": 14.856}, "sites": [["Gd", "6c", 0, 0, 0.1352], ["Sc", "6c", 0, 0, 0.3509], ["O", "18f", 0.0266, 0.3072, 0.2539]], "relaxed_in": "r²SCAN", "starting_structure": "a calculated one from the Open Quantum Materials Database"}, "ground_state": {"method": "r²SCAN", "program": "dft", "energy_above_hull_meV_per_atom": 73, "magnetic_order": "antiferromagnetic"}, "notes_on_the_results": {"notes": ["The second strongest line, at 371 cm⁻¹, is 84% as strong as the strongest, so a small error could make them change places.", "The Born charges, as means over directions and each element's atoms, are 4.03 for Gd, 3.80 for Sc and −2.61 for O. A line's dipole needn't follow from the mean Born charges, since their principal values run from −3.20 to −1.80 for O.", "The remaining notes are on the crystal's structure and ground state.", "The crystal lies 73 meV per atom above another structure of this formula, a measured one (COD 1539552) in space group Pnma."]}, "run_times": {"this_property": ["r²SCAN finite-difference Γ-point phonons with their ground state (10 atoms, 4×4×4 k-mesh, spin-polarised): 94 s on 16 vCPUs (Intel Xeon).", "r²SCAN single point with Berry-phase polarisation, 11 runs (10 atoms, 4×4×4 k-mesh, spin-polarised): 16 to 35 s each on 4 vCPUs (Intel Xeon), summing to 5.1 min.", "HSE06 single point (10 atoms, 25 k-points, spin-polarised): 16 s on 16 vCPUs (Intel Xeon).", "HSE06 DFPT permittivity and Born charges with their ground state (10 atoms, 25 k-points, further k-points of its own for the field's response, spin-polarised): 2.4 min on 16 vCPUs (Intel Xeon).", "Together these used 87 vCPU-minutes."]}}